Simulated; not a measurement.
{"property": "hyperfine couplings of a paramagnetic defect, as ESR and ENDOR would see them", "host": "monoclinic HfO₂", "formula": "HfO2", "defect": "C on a site of O next to Zr on a site of Hf", "symbol": "C_O–Zr_Hf", "charge": -1, "spin_S": "1/2", "lies_on": "site 1 of O's 2 kinds (4 Hf at a mean 2.20 Å in the crystal)", "method": "Every coupling is calculated by DFT, and not measured, in the plane-wave PAW program VASP 6.6.1 (a patched build), with the tensors as in Szász, Hornos, Marsman and Gali (Phys. Rev. B 88, 075202). Each is under its method's name: the screened hybrid HSE06; DD-PBE0, an unscreened hybrid with a share of 1/ε∞ = 0.22 of exact exchange (with ε∞ from r²SCAN in our DFT code); the meta-GGA r²SCAN; or the GGA PBEsol. With less exact exchange a trapped carrier tends to spread further. The cell has 144 sites, on r²SCAN's lattice from our DFT code, with the Γ point alone, a cutoff of 400 eV and the PAW files C, Hf_sv, O and Zr_sv_GW. The starting structure and the spin came from an earlier search over sites, shapes and spins, in r²SCAN and HSE06 in our DFT code. HSE06 relaxed it at that spin, aiming at forces under 0.05 eV/Å. Each method was then made self-consistent at that one structure and spin, from HSE06's orbitals. The contact term includes VASP's perturbative term for the core's polarisation at C and O, which VASP finds with a GGA's potential in every method. It leaves out the frozen core's polarisation at Hf and Zr. No quadrupole coupling is given for Hf, as the field gradient there depends too much on the PAW file or on spin–orbit coupling. The calculation is scalar-relativistic, with no spin–orbit coupling, and so has no g shift and no orbital term. It has no vibrations either. Nuclear spins, moments and abundances are from EasySpin's table, after Stone (IAEA INDC(NDS)-0658 and 0650).", "lab_check": "For nuclei other than transition-metal guests' own, the method passed its check against 73 measured couplings of 45 centres: HSE06's median error in a coupling's size was 7%, with 65 within 30%. DD-PBE0's was 7%, r²SCAN's 10% and PBEsol's 19%. HSE06's median error in 16 measured quadrupole couplings' sizes was 8%, and 58 of 71 centres had the point group of their source's model. Signs weren't checked, and many of the measured values were read from abstracts or from others' tables. Another 8 measured centres have no finished calculation.", "known_error": "In tests in HSE06 on a few centres, the largest coupling of the atom with the most spin changed by up to 7% in a cell twice as large (5 centres, in SiC, AlN, Si₃N₄ and HfO₂), by up to 3% with a higher cutoff and finer grids (9 centres), and by under 1% when relaxed further (10). In the first two of those tests, weaker couplings changed by up to 11% and 6%. All of those were at the Γ point. For five more centres in smaller cells of InGaZnO₄, In₂O₃ and ZnO, three of them at a mean-value point, the higher cutoff and finer grids changed none by over 4%. In narrower gaps the spin reaches further, and the errors are larger: for Se⁺ in Si, in PBEsol, 512 sites on a mesh changed the nearest Si's coupling by about 20%, and a weaker one by over a factor of two. Each PAW file was tested on a few small radicals or free ions, against all-electron X2C in PySCF in the same functional, with the coupling's operator by our own code. Each isotope below has VASP's error in a for the worst test with s-like spin, and for the worst with pure p or d spin, whose a comes from polarisation alone, where there was such a test. Those errors are percentages of the all-electron HSE06 value, and a positive one lies on the side away from zero. With p or d spin, much of r²SCAN's and PBEsol's difference from HSE06 in a is this error in the core's treatment, so b and the atoms' spins compare the functionals more fairly. The field gradients weren't tested in that way. Quadrupole couplings of B, Zn, Ga, Ge and In may be somewhat off. Searching 61 defects again, with three times the random moves, found a lower state at 7 of their 183 stable charges (4%).", "definitions": "Couplings are for H = S·A·I, with the state's whole spin S, and include the sign of the isotope's magnetic moment. The isotropic part a is the contact term. The axial part b is half of the dipolar principal value of largest size, so an axial tensor has a + 2b along its axis and a − b across it. At g = 2, 28.0 MHz splits a line by 1 mT. Vzz is the electric field gradient's principal value of largest size, and η is |Vxx − Vyy|/|Vzz|. In the methods other than HSE06, b and Vzz are from the principal values whose axes lie nearest to HSE06's. An atom's spin is the net spin, in electrons, of all the space that is nearer to it than to any other atom, so a vacancy's is shared among its neighbours. The parts by angular momentum are those within its PAW sphere, which misses much of a diffuse orbital and can take in some of a neighbour's. Places are in Å from the defect's middle. They and the axes are in the Cartesian frame of the primitive cell below. A small v is a vacancy.", "notes": ["In the search this charge was never the lowest, at any Fermi level in the gap, so it would be seen only out of equilibrium, as after light or irradiation.", "A small a of Zr is rough, and wasn't used in finding the point group. The couplings were calculated with VASP's fine grid doubled. "], "structure_in_HSE06": {"in_words": "One C lies on a 4-fold site of O, with 3 Hf at 2.15 to 2.27 Å, 1 Zr at 2.18 Å and 4 O at 2.66 to 2.69 Å. One Zr lies on a 7-fold site of Hf, with 6 O at 2.06 to 2.30 Å and 1 C at 2.18 Å. Those two atoms are 2.18 Å apart.", "atoms_as_element_x_y_z_spin": ["C 0.82 0.55 -0.47 0.70", "Zr -0.82 -0.55 0.47 0.03", "O -2.03 0.93 1.25 0.00", "O -2.57 -1.68 0.18 0.01", "Hf 1.39 2.07 0.94 0.01", "O -1.65 0.12 -1.41 0.01", "O -0.15 -2.06 1.92 0.00", "Hf 1.82 -1.00 -1.69 0.00", "Hf -0.40 1.58 -2.09 0.08", "O 0.31 0.48 2.17 0.03", "O 0.27 -2.20 -0.71 0.01", "O 0.25 3.13 -0.72 0.03", "O 1.18 0.47 -3.12 0.03", "O 3.15 0.96 1.22 0.01", "O 2.59 -1.68 0.20 0.02"]}, "spin_on_all_atoms_by_element": {"HSE06": {"C": 0.7, "Hf": 0.09, "O": 0.18, "Zr": 0.03}, "DD-PBE0": {"C": 0.69, "Hf": 0.09, "O": 0.18, "Zr": 0.03}, "r²SCAN": {"C": 0.69, "Hf": 0.09, "O": 0.2, "Zr": 0.03}, "PBEsol": {"C": 0.64, "Hf": 0.1, "O": 0.23, "Zr": 0.03}}, "isotopes": {"¹³C": {"I": "1/2", "γ/2π_MHz/T": 10.708, "natural_abundance_percent": 1.07, "tests_on_radicals": {"with s-like spin": {"all_electron_a_in_HSE06_MHz": 288, "VASP's_error_percent": {"HSE06": 1, "r²SCAN": 9, "PBEsol": 5}}, "with pure p spin": {"all_electron_a_in_HSE06_MHz": 83.2, "VASP's_error_percent": {"HSE06": 5, "r²SCAN": 40, "PBEsol": 19}}, "VASP's_error_in_b_in_HSE06_percent": 3}}, "⁹¹Zr": {"I": "5/2", "γ/2π_MHz/T": -3.975, "Q_barn": -0.176, "natural_abundance_percent": 11.22, "tests_on_radicals": {"with pure d spin": {"all_electron_a_in_HSE06_MHz": 241, "VASP's_error_percent": {"HSE06": 16, "r²SCAN": 58}}, "with s-like spin": {"all_electron_a_in_HSE06_MHz": -255, "VASP's_error_percent": {"HSE06": -12, "r²SCAN": -9, "PBEsol": -10}}, "VASP's_error_in_b_in_HSE06_percent": 0}}, "¹⁷⁷Hf": {"I": "7/2", "γ/2π_MHz/T": 1.728, "Q_barn": 3.37, "natural_abundance_percent": 18.6, "tests_on_radicals": {"with pure d spin": "none", "with s-like spin": {"all_electron_a_in_HSE06_MHz": 511, "VASP's_error_percent": {"HSE06": 10, "r²SCAN": 10, "PBEsol": 12}}, "VASP's_error_in_b_in_HSE06_percent": -7}}, "¹⁷O": {"I": "5/2", "γ/2π_MHz/T": -5.774, "Q_barn": -0.0256, "natural_abundance_percent": 0.038, "tests_on_radicals": {"with s-like spin": {"all_electron_a_in_HSE06_MHz": -275, "VASP's_error_percent": {"HSE06": 3, "r²SCAN": 15, "PBEsol": 6}}, "with pure p spin": {"all_electron_a_in_HSE06_MHz": -58.8, "VASP's_error_percent": {"HSE06": 5, "r²SCAN": 69, "PBEsol": 19}}, "VASP's_error_in_b_in_HSE06_percent": 2}}}, "about_the_shells": "No symmetry was imposed on the runs. The approximate point group has those of the crystal's operations that keep the nearby atoms within 0.07 Å (0.2 Å in a flexible network, if its bonds match), and the main spins and their couplings within 15%, in HSE06 or on a mesh if one was run. Spins and tensors are averaged over it, since the supercell and its k-point often have less symmetry than the defect. Where they split like nuclei by more than that, the group found is too low. A shell is the nuclei of one element that lie about as far from the defect's middle and whose principal values match within about 5% of the largest, by symmetry or by chance. Its values are their mean, and its place, neighbours and axis are those of one of them. Only the defect's own atoms, those with the most spin and the most strongly coupled are given, and none that lies nearly as close to the defect's image in the next cell. The values are for one frozen structure, whose spin can be gathered on fewer atoms than ESR finds. A real centre that hops or tunnels between like distortions shows their average, and one on another of the host's sites may differ.", "approximate_point_group": "C1", "shells": [{"nucleus": "¹³C", "count": 1, "role": "the defect's own and the one with the most spin in HSE06", "place_Å": "0.82 0.55 -0.47", "neighbours": "3 Hf at 2.15 to 2.27 Å and 1 Zr at 2.18 Å", "spin_on_each_atom": {"HSE06": 0.697, "DD-PBE0": 0.693, "r²SCAN": 0.686, "PBEsol": 0.64}, "spin_in_its_sphere_in_HSE06": {"s": 0.015, "p": 0.34}, "isotropic_a_MHz": {"HSE06": 21.1, "DD-PBE0": 20.3, "r²SCAN": 71.5, "PBEsol": 27.4}, "core's_part_of_a_in_HSE06_MHz": -68.2, "axial_b_MHz": {"HSE06": 58.7, "DD-PBE0": 58.5, "r²SCAN": 60.0, "PBEsol": 53.5}, "principal_values_in_HSE06_MHz": [138, -38.4, -36.6], "axis_of_b_in_HSE06": "0.17 -0.52 0.84"}, {"nucleus": "⁹¹Zr", "count": 1, "role": "the defect's own", "place_Å": "-0.82 -0.55 0.47", "from_the_nearest_atom_with_the_most_spin_Å": 2.18, "neighbours": "6 O at 2.06 to 2.30 Å and 1 C at 2.18 Å", "spin_on_each_atom": {"HSE06": 0.029, "DD-PBE0": 0.029, "r²SCAN": 0.028, "PBEsol": 0.028}, "spin_in_its_sphere_in_HSE06": {"s": 0.006, "p": 0.004, "d": 0.013, "f": 0.002}, "isotropic_a_MHz": {"HSE06": -44.3, "DD-PBE0": -42.5, "r²SCAN": -39.1, "PBEsol": -37.1}, "axial_b_MHz": {"HSE06": -8.42, "DD-PBE0": -8.41, "r²SCAN": -8.65, "PBEsol": -8.19}, "principal_values_in_HSE06_MHz": [-61.1, -37.4, -34.3], "axis_of_b_in_HSE06": "0.91 0.34 -0.24", "quadrupole_coupling_eQVzz/h_MHz": {"HSE06": -24.6, "DD-PBE0": -24.6, "r²SCAN": -24.0, "PBEsol": -24.5}, "η_in_HSE06": 0.8}, {"nucleus": "¹⁷⁷Hf", "count": 1, "place_Å": "-0.40 1.58 -2.09", "from_the_nearest_atom_with_the_most_spin_Å": 2.27, "neighbours": "6 O at 2.04 to 2.27 Å and 1 C at 2.27 Å", "spin_on_each_atom": {"HSE06": 0.085, "DD-PBE0": 0.084, "r²SCAN": 0.082, "PBEsol": 0.076}, "spin_in_its_sphere_in_HSE06": {"s": 0.003, "p": 0.009, "d": 0.067}, "isotropic_a_MHz": {"HSE06": 124, "DD-PBE0": 122, "r²SCAN": 117, "PBEsol": 96.9}, "axial_b_MHz": {"HSE06": 16.8, "DD-PBE0": 16.8, "r²SCAN": 16.2, "PBEsol": 15.9}, "principal_values_in_HSE06_MHz": [158, 108, 106], "axis_of_b_in_HSE06": "0.61 -0.43 0.67"}, {"nucleus": "¹⁷O", "count": 1, "place_Å": "0.31 0.48 2.17", "from_the_nearest_atom_with_the_most_spin_Å": 2.69, "neighbours": "3 Hf at 2.12 to 2.28 Å and 1 Zr at 2.29 Å", "spin_on_each_atom": {"HSE06": 0.034, "DD-PBE0": 0.034, "r²SCAN": 0.035, "PBEsol": 0.04}, "spin_in_its_sphere_in_HSE06": {"s": 0.002, "p": 0.023}, "isotropic_a_MHz": {"HSE06": -16.7, "DD-PBE0": -16.5, "r²SCAN": -18.9, "PBEsol": -14.7}, "core's_part_of_a_in_HSE06_MHz": 3.77, "axial_b_MHz": {"HSE06": -5.03, "DD-PBE0": -5.1, "r²SCAN": -5.48, "PBEsol": -5.86}, "principal_values_in_HSE06_MHz": [-26.8, -11.8, -11.6], "axis_of_b_in_HSE06": "-0.36 0.18 0.92", "quadrupole_coupling_eQVzz/h_MHz": {"HSE06": -0.82, "DD-PBE0": -0.82, "r²SCAN": -0.85, "PBEsol": -0.84}, "η_in_HSE06": 0.72}, {"nucleus": "¹⁷O", "count": 1, "place_Å": "1.18 0.47 -3.12", "from_the_nearest_atom_with_the_most_spin_Å": 2.68, "neighbours": "4 Hf at 2.15 to 2.23 Å", "spin_on_each_atom": {"HSE06": 0.034, "DD-PBE0": 0.034, "r²SCAN": 0.036, "PBEsol": 0.042}, "spin_in_its_sphere_in_HSE06": {"s": 0.001, "p": 0.024}, "isotropic_a_MHz": {"HSE06": -11.6, "DD-PBE0": -11.4, "r²SCAN": -13.8, "PBEsol": -9.2}, "core's_part_of_a_in_HSE06_MHz": 4.02, "axial_b_MHz": {"HSE06": -5.38, "DD-PBE0": -5.45, "r²SCAN": -5.84, "PBEsol": -6.32}, "principal_values_in_HSE06_MHz": [-22.4, -6.33, -6.17], "axis_of_b_in_HSE06": "0.09 -0.01 1.00", "quadrupole_coupling_eQVzz/h_MHz": {"HSE06": -0.7, "DD-PBE0": -0.7, "r²SCAN": -0.68, "PBEsol": -0.66}, "η_in_HSE06": 0.22}, {"nucleus": "¹⁷⁷Hf", "count": 1, "place_Å": "1.82 -1.00 -1.69", "from_the_nearest_atom_with_the_most_spin_Å": 2.21, "neighbours": "6 O at 2.08 to 2.24 Å and 1 C at 2.21 Å", "spin_on_each_atom": {"HSE06": -0.002, "DD-PBE0": -0.002, "r²SCAN": -0.004, "PBEsol": 0.0}, "spin_in_its_sphere_in_HSE06": {"s": -0.001, "p": -0.001, "d": -0.004}, "isotropic_a_MHz": {"HSE06": -20.2, "DD-PBE0": -19.7, "r²SCAN": -25.2, "PBEsol": -15.7}, "axial_b_MHz": {"HSE06": -0.71, "DD-PBE0": -0.7, "r²SCAN": -0.89, "PBEsol": -0.42}, "principal_values_in_HSE06_MHz": [-21.6, -19.6, -19.3], "axis_of_b_in_HSE06": "-0.52 0.80 0.31"}, {"nucleus": "¹⁷O", "count": 1, "place_Å": "0.25 3.13 -0.72", "from_the_nearest_atom_with_the_most_spin_Å": 2.66, "neighbours": "4 Hf at 2.13 to 2.28 Å", "spin_on_each_atom": {"HSE06": 0.027, "DD-PBE0": 0.027, "r²SCAN": 0.028, "PBEsol": 0.031}, "spin_in_its_sphere_in_HSE06": {"s": 0.001, "p": 0.021}, "isotropic_a_MHz": {"HSE06": -8.89, "DD-PBE0": -8.63, "r²SCAN": -9.86, "PBEsol": -6.33}, "core's_part_of_a_in_HSE06_MHz": 3.46, "axial_b_MHz": {"HSE06": -4.65, "DD-PBE0": -4.69, "r²SCAN": -4.86, "PBEsol": -5.11}, "principal_values_in_HSE06_MHz": [-18.2, -4.48, -4.01], "axis_of_b_in_HSE06": "-0.55 0.80 -0.23", "quadrupole_coupling_eQVzz/h_MHz": {"HSE06": -0.8, "DD-PBE0": -0.8, "r²SCAN": -0.78, "PBEsol": -0.82}, "η_in_HSE06": 0.55}, {"nucleus": "¹⁷O", "count": 1, "place_Å": "2.59 -1.68 0.20", "from_the_nearest_atom_with_the_most_spin_Å": 2.92, "neighbours": "3 Hf at 2.04 to 2.15 Å", "spin_on_each_atom": {"HSE06": 0.024, "DD-PBE0": 0.024, "r²SCAN": 0.025, "PBEsol": 0.028}, "spin_in_its_sphere_in_HSE06": {"s": 0.001, "p": 0.018}, "isotropic_a_MHz": {"HSE06": -7.57, "DD-PBE0": -7.4, "r²SCAN": -8.51, "PBEsol": -6.06}, "core's_part_of_a_in_HSE06_MHz": 2.92, "axial_b_MHz": {"HSE06": -3.77, "DD-PBE0": -3.81, "r²SCAN": -4.03, "PBEsol": -4.22}, "principal_values_in_HSE06_MHz": [-15.1, -3.86, -3.75], "axis_of_b_in_HSE06": "-0.65 0.76 0.02", "quadrupole_coupling_eQVzz/h_MHz": {"HSE06": -0.76, "DD-PBE0": -0.73, "r²SCAN": -0.62, "PBEsol": -0.58}, "η_in_HSE06": 0.71}], "agreement_between_methods": {"about": "Each is against HSE06. The overlap is 1 − Σ|s − s′|/Σ(|s| + |s′|) over all atoms, and is 1 where their spins are the same. The counts and the mean are over the shells above that have a principal value of 5 MHz or more in HSE06, and the mean is of the changes' sizes, in the principal value whose axis lies nearest to that of HSE06's largest. DD-PBE0 has nearly HSE06's share of exact exchange in this host, so their agreement is little test.", "DD-PBE0": {"overlap_of_the_atoms'_spins": 1.0, "shells_with_the_same_sign_of_a": "8 of 8", "same_strongest_shell": true, "mean_change_in_the_largest_principal_value_percent": 1}, "r²SCAN": {"overlap_of_the_atoms'_spins": 0.98, "shells_with_the_same_sign_of_a": "8 of 8", "same_strongest_shell": false, "mean_change_in_the_largest_principal_value_percent": 15}, "PBEsol": {"overlap_of_the_atoms'_spins": 0.93, "shells_with_the_same_sign_of_a": "8 of 8", "same_strongest_shell": false, "mean_change_in_the_largest_principal_value_percent": 9}}, "host_crystal": {"space_group": "P2_1/c", "primitive_cell_Å": ["5.1136 0.0000 -0.0068", "0.0000 5.1816 0.0000", "-0.8647 0.0000 5.2237"], "supercell_matrix": [[-1, 2, -1], [1, 2, 1], [2, -1, -1]], "nearest_image_Å": 12.4}, "run_times": ["a rough start in PBEsol or PBEsol+U, an HSE06 relaxation, and the couplings in HSE06 and then in the three other methods, in VASP (144 atoms): 10,668 s on 16 vCPUs (AMD EPYC)."]}